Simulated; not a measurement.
{"material": "PtSi on AlGaAs₂(001)", "family": "semiconductors under one contact", "design": {"semiconductor": "AlGaAs2", "face": "(001)", "contact": "PtSi"}, "name": "PtSi on AlGaAs₂(001)", "semiconductor": "AlGaAs2", "semiconductor_face": "(001)", "contact": "PtSi", "contact_structure": "MnP type", "contact_space_group": "Pnma", "spin": "none, so any magnetic order is left out", "terminating_element": null, "segregated_element": null, "method": "Periodic cells of alternating semiconductor and contact, each with two interfaces and its own orientation of the contact, which takes the strain. The learned potential PET-MAD chose each cell's endings and arrangement. Our DFT code then relaxed all but the semiconductor's middle in r²SCAN (PAW, 480 eV). A barrier joins r²SCAN's Fermi level to the bulk's HSE06 band edges through the electrostatic potential in that middle, with spin–orbit coupling in the valence edge. It and the interface energy are means of the cell's two interfaces. The interface energy is against the bulk semiconductor and the strained contact, whose strain energy is the learned potential's, at the chemical potentials given, and against the pure element for any added atoms. A relaxation has settled once its forces are under 0.12 eV/Å and the next step promises under 0.03 eV, or once they are under 0.35 eV/Å and two steps have gained under 0.03 eV.", "check_against_measurements": {"summary": "The calculated electron barriers were compared with 84 published values, for cleanly laid metals and a few silicides on 16 semiconductors, and their difference between two semiconductors under one contact was 0.42 eV off (root mean square), or 0.38 eV without two partly finished cases. Diamond, SiC, GaN and ZnO were then set aside, as their barriers had been 0.6 to 1.2 eV off in separate checks of changing the contact, and on the other eleven it was 0.30 eV off, against 0.58 eV for predicting none, with barriers that were 0.16 eV too low on average, and nearly 0.4 eV on ZnS, ZnTe and CdTe. The difference between two contacts on one III–V crystal was worse than predicting none, and so was that between two nitrides or other such compounds on Si or Ge. On Ge, counting a later comparison, six of the seven contacts that were calculated under 0.35 eV measure 0.49 to 0.60. The ordered alloys, InAs, GaSb, AlSb, AlP, BP, BAs, BeTe, CdSe, the polar faces of CdS, compound contacts on any of these but Si and Ge, hole barriers, interface energies and the effect of changing the face are unchecked.", "properties": {"electron barrier": {"bar": "missed, with an error in a change of 0.42 eV, against a bar of 0.40 and 1.50 for predicting no change, once two partly finished cases are counted", "least_change_taken_as_resolved": "0.45 eV"}}, "failed": {"a barrier's change between two contacts on one III–V crystal": "an error in a change of 0.22 eV, against a bar of 0.40 and 0.17 for predicting no change", "a barrier's change between two nitrides or other such compounds on Si or Ge": "an error in a change of 0.36 eV, against a bar of 0.40 and 0.26 for predicting no change"}}, "notes": ["arsenic's chemical potential is against its layers as r²SCAN relaxed them, which lie much further apart than in grey arsenic", "every interface is clean and at 0 K; the search lets the outer 3 to 4 Å of each crystal mix, which for a reactive metal can take up most or all of the contact, as that may be only 11 Å thick", "the search is short and can miss the lowest arrangement, and the barriers have no image lowering or band bending", "the k-mesh is shifted to leave out the zone's centre, so states at a band's very edge aren't sampled; a negative barrier means that the Fermi level lies in the band, and its size is rough", "VASP supplied the band edges' small steps from the k-mesh to the true extrema, and the spin–orbit shift", "AlGaAs₂ is an ordered crystal, which stands for the alloy with equal parts", "a parent compound's calculated gap is 0.2 to 0.4 eV too narrow, so this crystal's is probably narrower than the real alloy's"], "caution": "Some of these results are doubtful; see the notes after them.", "electron_barrier_eV": 0.93, "hole_barrier_eV": 0.81, "hse06_band_gap_eV": 1.74, "interface_energy_J_per_m2": 0.6, "values_are": "means over the cells", "cells_without_a_result": 0, "barrier_standard_error_eV": 0.08, "barrier_standard_error_is": "from the difference between a cell's two interfaces", "chemical_potentials_against_the_elements_eV": {"Al": -0.71, "Ga": -0.71, "As": -0.36, "Pt": -0.69, "Si": -0.69}, "cells": [{"contact_face": "(100)", "contact_strains_percent": [4.8, -4.5], "area_angstrom2": 64.5, "formula": "Al21As33Ga16Pt37Si30", "electron_barrier_eV": 0.92, "hole_barrier_eV": 0.82, "interface_energy_J_per_m2": 0.7, "rough_electron_barriers_at_the_semiconductors_upper_and_lower_faces_from_the_field_in_its_middle_eV": [1.17, 0.66], "depth_of_the_deepest_atom_whose_bonding_differs_from_the_bulks_angstrom": 4.1, "k_mesh": [6, 2, 1], "largest_force_eV_per_angstrom": 0.059, "relaxation_settled": true, "thickest_mixed_layer_angstrom": 1.2, "contact_atoms": 67, "contact_atoms_over_3.6_angstrom_from_the_semiconductors": 43, "structure_from_the_learned_potential": {"lattice_angstrom": [[4.015, 4.015, 0.0], [-8.029, 8.029, 0.0], [-1.719, -1.58, 40.556]], "species": ["Pt", "Pt", "Pt", "Pt", "Pt", "Pt", "Si", "Si", "Si", "Si", "Si", "Si", "Pt", "Pt", "Pt", "Pt", "Pt", "Pt", "As", "Al", "Al", "Al", "Al", "Pt", "As", "As", "As", "As", "Ga", "Ga", "Ga", "Ga", "As", "As", "As", "As", "Al", "Al", "Al", "Al", "As", "As", "As", "As", "Ga", "Ga", "Ga", "Ga", "As", "As", "As", "As", "Al", "Al", "Al", "Al", "As", "As", "As", "As", "Ga", "Ga", "Ga", "Ga", "As", "As", "As", "As", "Al", "Al", "Al", "Al", "As", "As", "As", "As", "Ga", "Ga", "Ga", "Ga", "As", "As", "As", "As", "Al", "Al", "Al", "Al", "Al", "Pt", "Pt", "Pt", "Pt", "Pt", "Pt", "Si", "Si", "Si", "Si", "Si", "Si", "Pt", "Pt", "Pt", "Pt", "Pt", "Pt", "Si", "Si", "Si", "Si", "Si", "Si", "Pt", "Pt", "Pt", "Pt", "Pt", "Pt", "Si", "Si", "Si", "Si", "Si", "Si", "Pt", "Pt", "Pt", "Pt", "Pt", "Pt", "Si", "Si", "Si", "Si", "Si", "Si"], "cartesian_positions_angstrom": [[2.604, 3.324, -14.831], [-0.081, 5.955, -14.72], [-2.786, 8.652, -14.682], [-1.173, 2.141, -14.72], [-3.906, 4.784, -14.644], [-6.515, 7.453, -14.582], [1.071, 1.673, -13.768], [-1.677, 4.343, -13.686], [-4.304, 7.03, -13.551], [1.774, 5.056, -12.821], [-3.431, 10.247, -12.67], [-0.783, 7.695, -12.581], [2.328, 2.807, -12.077], [-0.577, 2.605, -12.005], [-3.242, 5.316, -11.937], [-0.364, 5.421, -11.94], [-5.925, 7.949, -11.782], [-2.949, 8.093, -11.76], [-0.18, 0.444, -10.893], [-2.636, 3.21, -10.715], [-5.771, 5.886, -10.349], [-2.15, 6.396, -9.984], [-5.618, 9.596, -9.93], [-0.336, 3.909, -9.642], [0.021, 6.343, -8.808], [0.23, 1.689, -8.735], [-3.707, 9.976, -8.537], [-4.051, 6.024, -8.504], [-0.035, 4.111, -7.205], [-4.012, 8.031, -7.094], [-4.02, 11.913, -7.058], [-4.034, 4.092, -7.017], [-2.026, 8.012, -5.639], [-6.017, 8.041, -5.657], [1.956, 4.017, -5.734], [-1.979, 4.02, -5.693], [-2.007, 6.022, -4.256], [-2.007, 10.037, -4.256], [2.007, 2.007, -4.256], [2.007, 6.022, -4.256], [0.0, 6.022, -2.844], [-4.015, 6.022, -2.844], [-4.015, 10.037, -2.844], [0.0, 2.007, -2.844], [0.0, 8.029, -1.422], [-4.015, 8.029, -1.422], [0.0, 0.0, -1.422], [0.0, 4.015, -1.422], [-2.007, 8.029, 0.0], [-6.022, 8.029, 0.0], [2.007, 4.015, 0.0], [-2.007, 4.015, 0.0], [-2.007, 6.022, 1.411], [-2.007, 10.037, 1.411], [2.007, 2.007, 1.411], [2.007, 6.022, 1.411], [0.0, 6.022, 2.822], [-4.015, 6.022, 2.822], [-4.015, 10.037, 2.822], [0.0, 2.007, 2.822], [0.0, 8.029, 4.245], [-4.015, 8.029, 4.245], [0.0, 0.0, 4.245], [0.0, 4.015, 4.245], [-2.001, 8.009, 5.676], [-6.017, 8.016, 5.662], [2.0, 4.025, 5.662], [-2.01, 4.025, 5.687], [2.001, 2.009, 7.045], [-5.989, 6.005, 7.073], [1.986, 6.024, 7.086], [-2.025, 6.023, 7.129], [-4.005, 10.017, 8.416], [0.0, 1.961, 8.453], [-0.006, 6.024, 8.544], [-4.034, 6.056, 8.568], [0.005, 3.946, 9.888], [-7.942, 7.96, 9.865], [-0.034, 8.046, 9.986], [-4.034, 8.129, 9.974], [2.075, 3.876, 11.202], [-1.985, 3.979, 11.365], [-6.049, 8.144, 11.391], [-2.06, 8.086, 11.418], [2.134, 5.855, 12.565], [-5.839, 6.116, 12.817], [1.919, 2.808, 13.403], [-1.152, 4.724, 13.558], [-3.316, 7.681, 13.544], [-6.291, 8.475, 13.972], [-3.639, 5.352, 14.209], [-0.394, 2.427, 14.483], [-3.82, 9.919, 14.526], [1.107, 4.936, 14.749], [-1.147, 6.878, 14.84], [-2.78, 3.25, 15.3], [3.597, 4.126, 15.236], [-1.716, 9.237, 15.44], [-5.47, 8.804, 16.213], [-2.778, 6.124, 16.427], [-0.108, 3.641, 16.572], [0.326, 1.338, 17.245], [-5.022, 6.666, 17.273], [-3.971, 10.546, 17.33], [-2.329, 4.019, 17.501], [-1.269, 7.856, 17.55], [1.452, 5.189, 17.573], [-3.501, 8.317, 18.231], [1.919, 2.91, 18.24], [-0.742, 5.649, 18.424], [-6.672, 7.537, 19.122], [-1.267, 2.176, 19.314], [-3.99, 4.86, 19.312], [-4.404, 7.054, 20.135], [0.998, 1.675, 20.114], [-1.716, 4.345, 20.256], [-4.185, 9.893, 20.195], [1.164, 4.537, 20.319], [-1.523, 7.213, 20.347], [-2.029, 9.508, 21.156], [3.374, 4.11, 21.123], [0.648, 6.811, 21.218], [-5.503, 8.984, 22.05], [-0.184, 3.628, 22.118], [-2.883, 6.326, 22.134], [-5.139, 6.823, 22.986], [0.228, 1.444, 22.944], [-2.464, 4.156, 23.038], [-3.972, 10.633, 23.1], [1.348, 5.306, 23.095], [-1.319, 7.981, 23.135], [-3.498, 8.363, 24.048], [1.884, 3.017, 23.95], [-0.812, 5.696, 24.046], [-6.688, 7.541, 24.95], [-1.335, 2.225, 24.892], [-4.048, 4.883, 24.995]]}, "structure_relaxed_in_r2scan": {"lattice_angstrom": [[4.015, 4.015, 0.0], [-8.029, 8.029, 0.0], [-1.749, -1.597, 40.478]], "species": ["Pt", "Pt", "Pt", "Pt", "Pt", "Pt", "Si", "Si", "Si", "Si", "Si", "Si", "Pt", "Pt", "Pt", "Pt", "Pt", "Pt", "As", "Al", "Al", "Al", "Al", "Pt", "As", "As", "As", "As", "Ga", "Ga", "Ga", "Ga", "As", "As", "As", "As", "Al", "Al", "Al", "Al", "As", "As", "As", "As", "Ga", "Ga", "Ga", "Ga", "As", "As", "As", "As", "Al", "Al", "Al", "Al", "As", "As", "As", "As", "Ga", "Ga", "Ga", "Ga", "As", "As", "As", "As", "Al", "Al", "Al", "Al", "As", "As", "As", "As", "Ga", "Ga", "Ga", "Ga", "As", "As", "As", "As", "Al", "Al", "Al", "Al", "Al", "Pt", "Pt", "Pt", "Pt", "Pt", "Pt", "Si", "Si", "Si", "Si", "Si", "Si", "Pt", "Pt", "Pt", "Pt", "Pt", "Pt", "Si", "Si", "Si", "Si", "Si", "Si", "Pt", "Pt", "Pt", "Pt", "Pt", "Pt", "Si", "Si", "Si", "Si", "Si", "Si", "Pt", "Pt", "Pt", "Pt", "Pt", "Pt", "Si", "Si", "Si", "Si", "Si", "Si"], "cartesian_positions_angstrom": [[2.607, 3.391, -14.764], [-0.094, 6.036, -14.69], [-2.771, 8.708, -14.658], [-1.134, 2.219, -14.708], [-3.839, 4.866, -14.652], [-6.468, 7.53, -14.56], [1.092, 1.716, -13.751], [-1.645, 4.378, -13.692], [-4.283, 7.083, -13.547], [1.829, 5.038, -12.859], [-3.431, 10.288, -12.714], [-0.716, 7.647, -12.635], [2.346, 2.802, -12.029], [-0.56, 2.557, -11.991], [-3.231, 5.333, -11.982], [-0.309, 5.357, -11.974], [-5.92, 7.907, -11.708], [-2.866, 8.134, -11.81], [-0.191, 0.416, -10.835], [-2.591, 3.295, -10.72], [-5.939, 5.887, -10.214], [-2.192, 6.469, -10.014], [-5.652, 9.599, -9.883], [-0.254, 3.941, -9.678], [0.019, 6.351, -8.881], [0.225, 1.702, -8.678], [-3.76, 9.954, -8.453], [-4.078, 6.01, -8.517], [-0.04, 4.127, -7.213], [-4.027, 7.973, -7.066], [-4.03, 11.921, -7.029], [-4.03, 4.065, -7.044], [-2.018, 8.003, -5.645], [-6.027, 8.037, -5.639], [1.94, 4.017, -5.722], [-1.985, 4.02, -5.705], [-2.007, 6.022, -4.256], [-2.007, 10.037, -4.256], [2.007, 2.007, -4.256], [2.007, 6.022, -4.256], [0.0, 6.022, -2.844], [-4.015, 6.022, -2.844], [-4.015, 10.037, -2.844], [0.0, 2.007, -2.844], [0.0, 8.029, -1.422], [-4.015, 8.029, -1.422], [0.0, 0.0, -1.422], [0.0, 4.015, -1.422], [-2.007, 8.029, 0.0], [-6.022, 8.029, 0.0], [2.007, 4.015, 0.0], [-2.007, 4.015, 0.0], [-2.007, 6.022, 1.411], [-2.007, 10.037, 1.411], [2.007, 2.007, 1.411], [2.007, 6.022, 1.411], [0.0, 6.022, 2.822], [-4.015, 6.022, 2.822], [-4.015, 10.037, 2.822], [0.0, 2.007, 2.822], [0.0, 8.029, 4.245], [-4.015, 8.029, 4.245], [0.0, 0.0, 4.245], [0.0, 4.015, 4.245], [-2.001, 8.006, 5.671], [-6.019, 8.015, 5.657], [1.998, 4.025, 5.656], [-2.013, 4.024, 5.68], [1.996, 2.009, 7.048], [-5.987, 6.002, 7.078], [1.984, 6.024, 7.09], [-2.03, 6.017, 7.136], [-4.01, 10.011, 8.407], [-0.006, 1.972, 8.461], [-0.008, 6.02, 8.553], [-4.034, 6.049, 8.582], [-0.005, 3.952, 9.91], [-7.945, 7.959, 9.848], [-0.064, 8.033, 10.001], [-4.048, 8.134, 9.985], [2.087, 3.876, 11.199], [-2.006, 3.998, 11.379], [-6.069, 8.146, 11.376], [-2.078, 8.115, 11.426], [2.12, 5.864, 12.539], [-5.846, 6.133, 12.822], [2.008, 2.785, 13.388], [-1.129, 4.713, 13.57], [-3.323, 7.704, 13.571], [-6.246, 8.464, 13.999], [-3.607, 5.348, 14.196], [-0.391, 2.429, 14.475], [-3.779, 9.937, 14.557], [1.181, 4.901, 14.739], [-1.112, 6.868, 14.799], [-2.775, 3.209, 15.344], [3.622, 4.125, 15.282], [-1.676, 9.222, 15.433], [-5.426, 8.808, 16.202], [-2.75, 6.131, 16.398], [-0.074, 3.648, 16.539], [0.364, 1.371, 17.263], [-4.997, 6.683, 17.25], [-4.003, 10.562, 17.35], [-2.287, 4.041, 17.487], [-1.281, 7.867, 17.516], [1.445, 5.209, 17.546], [-3.497, 8.335, 18.236], [1.909, 2.953, 18.294], [-0.731, 5.675, 18.433], [-6.637, 7.512, 19.121], [-1.25, 2.18, 19.291], [-3.968, 4.843, 19.275], [-4.379, 7.023, 20.113], [0.999, 1.638, 20.112], [-1.705, 4.327, 20.247], [-4.15, 9.878, 20.178], [1.208, 4.522, 20.287], [-1.474, 7.195, 20.3], [-2.001, 9.497, 21.152], [3.389, 4.093, 21.139], [0.676, 6.797, 21.207], [-5.494, 8.973, 22.002], [-0.172, 3.616, 22.058], [-2.886, 6.307, 22.05], [-5.128, 6.82, 22.986], [0.243, 1.451, 22.939], [-2.455, 4.155, 23.022], [-3.988, 10.641, 23.07], [1.33, 5.297, 23.057], [-1.352, 7.976, 23.068], [-3.503, 8.387, 24.004], [1.883, 3.03, 23.929], [-0.827, 5.728, 23.985], [-6.699, 7.601, 24.867], [-1.338, 2.283, 24.802], [-4.07, 4.943, 24.867]]}}, {"contact_face": "(001)", "contact_strains_percent": [1.1, -5.7], "area_angstrom2": 96.7, "formula": "Al30As48Ga25Pt51Si40", "electron_barrier_eV": 0.98, "hole_barrier_eV": 0.76, "interface_energy_J_per_m2": 0.61, "rough_electron_barriers_at_the_semiconductors_upper_and_lower_faces_from_the_field_in_its_middle_eV": [0.81, 1.15], "k_mesh": [6, 2, 1], "largest_force_eV_per_angstrom": 0.091, "relaxation_settled": true, "thickest_mixed_layer_angstrom": 1.3, "contact_atoms": 91, "contact_atoms_over_3.6_angstrom_from_the_semiconductors": 54, "structure_from_the_learned_potential": {"lattice_angstrom": [[4.015, 4.015, 0.0], [-12.044, 12.044, 0.0], [-0.046, -0.424, 38.476]], "species": ["Pt", "Pt", "Pt", "Pt", "Pt", "Si", "Si", "Si", "Si", "Si", "Si", "Si", "Si", "Si", "Si", "Pt", "Pt", "Pt", "Pt", "Pt", "Pt", "Pt", "Pt", "Pt", "Pt", "Al", "Ga", "Al", "Al", "Al", "Al", "Al", "As", "As", "As", "As", "As", "As", "Ga", "Ga", "Ga", "Ga", "Ga", "Ga", "As", "As", "As", "As", "As", "As", "Al", "Al", "Al", "Al", "Al", "Al", "As", "As", "As", "As", "As", "As", "Ga", "Ga", "Ga", "Ga", "Ga", "Ga", "As", "As", "As", "As", "As", "As", "Al", "Al", "Al", "Al", "Al", "Al", "As", "As", "As", "As", "As", "As", "Ga", "Ga", "Ga", "Ga", "Ga", "Ga", "As", "As", "As", "As", "As", "As", "Al", "Al", "Al", "Al", "Al", "Al", "As", "As", "As", "As", "As", "As", "Ga", "Ga", "Ga", "Ga", "Ga", "Ga", "As", "As", "As", "As", "As", "As", "Pt", "Al", "Al", "Al", "Al", "Al", "Al", "Pt", "Pt", "Pt", "Pt", "Pt", "Pt", "Pt", "Pt", "Pt", "Pt", "Si", "Si", "Si", "Si", "Si", "Si", "Si", "Si", "Si", "Si", "Pt", "Pt", "Pt", "Pt", "Pt", "Pt", "Pt", "Pt", "Pt", "Pt", "Si", "Si", "Si", "Si", "Si", "Si", "Si", "Si", "Si", "Si", "Pt", "Pt", "Pt", "Pt", "Pt", "Pt", "Pt", "Pt", "Pt", "Pt", "Si", "Si", "Si", "Si", "Si", "Si", "Si", "Si", "Si", "Si", "Pt", "Pt", "Pt", "Pt", "Pt"], "cartesian_positions_angstrom": [[-1.911, 7.68, -14.597], [2.889, 2.982, -14.582], [-4.398, 10.096, -14.556], [0.436, 5.293, -14.491], [-6.734, 12.464, -14.463], [-3.414, 3.783, -13.754], [-5.839, 6.277, -13.77], [-10.762, 11.021, -13.72], [-8.329, 8.58, -13.678], [-1.023, 1.515, -13.632], [1.622, 1.748, -12.906], [-3.195, 6.437, -12.744], [-8.13, 11.316, -12.599], [-5.182, 9.525, -12.391], [-0.166, 4.476, -12.306], [-2.894, 8.881, -12.188], [-8.002, 13.756, -12.141], [-0.872, 6.747, -12.014], [2.076, 3.939, -11.935], [-5.875, 11.768, -11.675], [-5.229, 7.243, -11.684], [-10.172, 11.891, -11.543], [-7.376, 9.22, -11.564], [-2.443, 4.3, -11.584], [-0.281, 2.234, -11.427], [-3.504, 10.862, -10.709], [-4.827, 4.915, -10.67], [1.417, 6.04, -10.476], [-6.131, 13.799, -10.142], [-9.839, 14.081, -10.098], [-1.806, 5.832, -9.743], [-6.168, 10.413, -9.619], [0.062, 2.023, -8.749], [-3.963, 6.007, -8.585], [-8.243, 10.06, -8.475], [-7.984, 14.016, -8.501], [-4.073, 10.118, -8.441], [0.16, 5.968, -8.383], [0.003, 0.04, -7.227], [0.078, 3.899, -7.127], [-4.05, 8.026, -7.121], [-3.939, 4.031, -7.07], [-8.12, 12.09, -7.025], [-8.075, 8.085, -7.027], [-6.073, 12.045, -5.64], [-10.118, 12.057, -5.658], [-2.003, 8.025, -5.712], [-6.032, 8.038, -5.667], [2.061, 4.001, -5.691], [-1.936, 4.008, -5.667], [-6.022, 10.037, -4.256], [-10.037, 10.037, -4.256], [-2.007, 6.022, -4.256], [-6.022, 6.022, -4.256], [2.007, 2.007, -4.256], [-2.007, 2.007, -4.256], [-4.015, 10.037, -2.844], [-8.029, 10.037, -2.844], [0.0, 6.022, -2.844], [-4.015, 6.022, -2.844], [-8.029, 14.051, -2.844], [0.0, 2.007, -2.844], [-8.029, 8.029, -1.422], [-8.029, 12.044, -1.422], [-4.015, 4.015, -1.422], [-4.015, 8.029, -1.422], [0.0, 0.0, -1.422], [0.0, 4.015, -1.422], [-6.022, 12.044, 0.0], [-10.037, 12.044, 0.0], [-2.007, 8.029, 0.0], [-6.022, 8.029, 0.0], [2.007, 4.015, 0.0], [-2.007, 4.015, 0.0], [-6.022, 10.037, 1.411], [-10.037, 10.037, 1.411], [-2.007, 6.022, 1.411], [-6.022, 6.022, 1.411], [2.007, 2.007, 1.411], [-2.007, 2.007, 1.411], [-4.015, 10.037, 2.822], [-8.029, 10.037, 2.822], [0.0, 6.022, 2.822], [-4.015, 6.022, 2.822], [-8.029, 14.051, 2.822], [0.0, 2.007, 2.822], [-8.029, 8.029, 4.245], [-8.029, 12.044, 4.245], [-4.015, 4.015, 4.245], [-4.015, 8.029, 4.245], [0.0, 0.0, 4.245], [0.0, 4.015, 4.245], [-6.026, 12.055, 5.692], [-10.043, 12.05, 5.694], [-2.006, 8.028, 5.656], [-6.027, 8.045, 5.66], [2.013, 3.991, 5.7], [-1.998, 3.982, 5.664], [-1.963, 6.004, 7.013], [-2.041, 10.046, 7.027], [-6.09, 10.037, 7.085], [-1.963, 1.988, 7.094], [-10.039, 10.055, 7.119], [1.997, 1.99, 7.147], [-3.994, 6.031, 8.377], [-4.049, 10.073, 8.439], [0.015, 5.993, 8.485], [-8.018, 14.018, 8.56], [-8.053, 10.048, 8.582], [-0.019, 2.015, 8.605], [-3.928, 4.05, 9.75], [-4.071, 8.049, 9.757], [-4.166, 12.015, 9.962], [-8.012, 16.006, 9.992], [0.117, 4.05, 10.019], [-7.934, 12.05, 10.07], [-6.06, 7.834, 11.114], [-10.02, 11.997, 11.355], [2.074, 4.046, 11.485], [-2.44, 7.74, 11.601], [-5.971, 11.91, 11.642], [-1.385, 4.244, 12.022], [-3.919, 3.959, 12.107], [-5.701, 5.846, 12.419], [-9.68, 10.016, 12.818], [1.86, 6.078, 12.859], [-3.032, 6.036, 13.255], [-10.444, 13.236, 13.409], [-5.813, 8.603, 13.385], [-0.62, 5.818, 14.008], [1.736, 3.64, 14.093], [-3.35, 8.68, 14.094], [-5.55, 10.947, 14.136], [-8.03, 13.432, 14.312], [-7.845, 9.232, 14.729], [-5.056, 6.376, 14.784], [-0.459, 1.792, 14.815], [-2.959, 4.043, 14.917], [-9.911, 11.244, 14.972], [-3.403, 10.902, 15.063], [-8.28, 15.509, 15.319], [-1.297, 7.911, 15.322], [-6.095, 12.836, 15.553], [1.21, 5.593, 15.536], [-6.286, 10.218, 16.321], [-1.484, 5.326, 16.274], [0.981, 2.991, 16.33], [-3.938, 7.885, 16.33], [-8.707, 12.632, 16.464], [-6.488, 7.664, 17.139], [-11.212, 12.529, 17.234], [-1.618, 2.909, 17.206], [-4.081, 5.303, 17.233], [-8.796, 10.084, 17.323], [-6.798, 12.091, 17.86], [-9.216, 14.539, 17.858], [0.416, 4.869, 17.798], [-2.002, 7.24, 17.684], [-4.486, 9.665, 17.888], [-4.325, 12.128, 18.612], [-6.732, 14.611, 18.625], [2.909, 4.982, 18.582], [0.466, 7.396, 18.565], [-2.001, 9.768, 18.54], [-8.105, 10.839, 19.532], [-10.46, 13.277, 19.503], [-0.885, 3.618, 19.465], [-3.285, 6.028, 19.421], [-5.717, 8.411, 19.494], [-5.627, 10.913, 20.289], [-7.971, 13.33, 20.271], [1.62, 3.724, 20.235], [-0.783, 6.095, 20.188], [-3.174, 8.462, 20.205], [-7.642, 8.91, 20.922], [-10.02, 11.368, 20.947], [-0.365, 1.697, 20.869], [-2.814, 4.124, 20.875], [-5.205, 6.483, 20.872], [-6.08, 12.84, 21.731], [-8.492, 15.281, 21.643], [1.124, 5.636, 21.632], [-1.27, 8.001, 21.646], [-3.677, 10.393, 21.628], [-6.372, 10.122, 22.6], [-8.715, 12.598, 22.609], [0.846, 2.993, 22.553], [-1.504, 5.307, 22.553], [-3.967, 7.738, 22.567], [-8.868, 10.131, 23.374], [-11.241, 12.583, 23.307], [-1.623, 2.845, 23.216], [-4.008, 5.28, 23.294], [-6.491, 7.657, 23.246]]}, "structure_relaxed_in_r2scan": {"lattice_angstrom": [[4.015, 4.015, 0.0], [-12.044, 12.044, 0.0], [-0.119, -0.416, 38.453]], "species": ["Pt", "Pt", "Pt", "Pt", "Pt", "Si", "Si", "Si", "Si", "Si", "Si", "Si", "Si", "Si", "Si", "Pt", "Pt", "Pt", "Pt", "Pt", "Pt", "Pt", "Pt", "Pt", "Pt", "Al", "Ga", "Al", "Al", "Al", "Al", "Al", "As", "As", "As", "As", "As", "As", "Ga", "Ga", "Ga", "Ga", "Ga", "Ga", "As", "As", "As", "As", "As", "As", "Al", "Al", "Al", "Al", "Al", "Al", "As", "As", "As", "As", "As", "As", "Ga", "Ga", "Ga", "Ga", "Ga", "Ga", "As", "As", "As", "As", "As", "As", "Al", "Al", "Al", "Al", "Al", "Al", "As", "As", "As", "As", "As", "As", "Ga", "Ga", "Ga", "Ga", "Ga", "Ga", "As", "As", "As", "As", "As", "As", "Al", "Al", "Al", "Al", "Al", "Al", "As", "As", "As", "As", "As", "As", "Ga", "Ga", "Ga", "Ga", "Ga", "Ga", "As", "As", "As", "As", "As", "As", "Pt", "Al", "Al", "Al", "Al", "Al", "Al", "Pt", "Pt", "Pt", "Pt", "Pt", "Pt", "Pt", "Pt", "Pt", "Pt", "Si", "Si", "Si", "Si", "Si", "Si", "Si", "Si", "Si", "Si", "Pt", "Pt", "Pt", "Pt", "Pt", "Pt", "Pt", "Pt", "Pt", "Pt", "Si", "Si", "Si", "Si", "Si", "Si", "Si", "Si", "Si", "Si", "Pt", "Pt", "Pt", "Pt", "Pt", "Pt", "Pt", "Pt", "Pt", "Pt", "Si", "Si", "Si", "Si", "Si", "Si", "Si", "Si", "Si", "Si", "Pt", "Pt", "Pt", "Pt", "Pt"], "cartesian_positions_angstrom": [[-1.854, 7.673, -14.586], [2.99, 2.94, -14.551], [-4.31, 10.031, -14.59], [0.462, 5.311, -14.445], [-6.742, 12.523, -14.471], [-3.379, 3.777, -13.758], [-5.826, 6.228, -13.841], [-10.666, 11.012, -13.798], [-8.327, 8.491, -13.705], [-1.015, 1.409, -13.656], [1.698, 1.714, -12.945], [-3.151, 6.408, -12.797], [-8.032, 11.308, -12.658], [-5.129, 9.626, -12.397], [-0.155, 4.481, -12.25], [-2.888, 8.923, -12.186], [-7.958, 13.79, -12.132], [-0.88, 6.739, -11.978], [2.077, 3.953, -11.876], [-5.826, 11.846, -11.629], [-5.186, 7.236, -11.808], [-10.072, 11.848, -11.631], [-7.284, 9.212, -11.658], [-2.438, 4.27, -11.589], [-0.173, 2.17, -11.522], [-3.477, 10.915, -10.695], [-4.809, 4.938, -10.687], [1.603, 6.03, -10.342], [-6.176, 13.889, -10.064], [-9.844, 13.967, -10.088], [-1.806, 5.804, -9.744], [-6.216, 10.415, -9.641], [0.023, 1.987, -8.736], [-3.97, 5.993, -8.58], [-8.269, 10.093, -8.431], [-8.03, 14.014, -8.447], [-4.105, 10.122, -8.46], [0.151, 5.962, -8.373], [-0.013, 0.026, -7.199], [0.061, 3.882, -7.131], [-4.055, 8.037, -7.138], [-3.955, 4.022, -7.061], [-8.13, 12.083, -6.994], [-8.086, 8.091, -7.039], [-6.072, 12.046, -5.63], [-10.13, 12.058, -5.633], [-2.016, 8.026, -5.709], [-6.034, 8.035, -5.672], [2.039, 4.004, -5.677], [-1.947, 4.009, -5.664], [-6.022, 10.037, -4.256], [-10.037, 10.037, -4.256], [-2.007, 6.022, -4.256], [-6.022, 6.022, -4.256], [2.007, 2.007, -4.256], [-2.007, 2.007, -4.256], [-4.015, 10.037, -2.844], [-8.029, 10.037, -2.844], [0.0, 6.022, -2.844], [-4.015, 6.022, -2.844], [-8.029, 14.051, -2.844], [0.0, 2.007, -2.844], [-8.029, 8.029, -1.422], [-8.029, 12.044, -1.422], [-4.015, 4.015, -1.422], [-4.015, 8.029, -1.422], [0.0, 0.0, -1.422], [0.0, 4.015, -1.422], [-6.022, 12.044, 0.0], [-10.037, 12.044, 0.0], [-2.007, 8.029, 0.0], [-6.022, 8.029, 0.0], [2.007, 4.015, 0.0], [-2.007, 4.015, 0.0], [-6.022, 10.037, 1.411], [-10.037, 10.037, 1.411], [-2.007, 6.022, 1.411], [-6.022, 6.022, 1.411], [2.007, 2.007, 1.411], [-2.007, 2.007, 1.411], [-4.015, 10.037, 2.822], [-8.029, 10.037, 2.822], [0.0, 6.022, 2.822], [-4.015, 6.022, 2.822], [-8.029, 14.051, 2.822], [0.0, 2.007, 2.822], [-8.029, 8.029, 4.245], [-8.029, 12.044, 4.245], [-4.015, 4.015, 4.245], [-4.015, 8.029, 4.245], [0.0, 0.0, 4.245], [0.0, 4.015, 4.245], [-6.024, 12.065, 5.69], [-10.037, 12.058, 5.684], [-2.003, 8.046, 5.652], [-6.026, 8.056, 5.659], [2.013, 3.997, 5.691], [-1.995, 4.003, 5.66], [-1.947, 6.03, 7.019], [-2.031, 10.061, 7.04], [-6.077, 10.046, 7.098], [-1.952, 2.003, 7.084], [-10.022, 10.069, 7.124], [2.008, 1.998, 7.148], [-3.976, 6.068, 8.382], [-4.036, 10.092, 8.454], [0.041, 6.034, 8.48], [-8.004, 14.054, 8.549], [-8.04, 10.071, 8.595], [-0.011, 2.016, 8.587], [-3.881, 4.097, 9.764], [-4.05, 8.071, 9.787], [-4.174, 12.033, 9.984], [-8.009, 16.028, 10.015], [0.093, 4.066, 9.974], [-7.915, 12.103, 10.066], [-6.052, 7.832, 11.113], [-9.988, 12.022, 11.345], [2.032, 4.016, 11.456], [-2.478, 7.729, 11.654], [-5.978, 11.938, 11.652], [-1.39, 4.176, 11.943], [-3.947, 3.925, 12.119], [-5.676, 5.836, 12.402], [-9.514, 10.049, 12.788], [1.824, 6.056, 12.786], [-2.992, 5.996, 13.268], [-10.444, 13.267, 13.395], [-5.783, 8.632, 13.369], [-0.58, 5.668, 13.966], [1.714, 3.675, 14.133], [-3.34, 8.658, 14.143], [-5.56, 10.972, 14.187], [-8.125, 13.521, 14.463], [-7.824, 9.206, 14.687], [-5.058, 6.372, 14.758], [-0.511, 1.92, 14.733], [-2.956, 4.008, 14.908], [-9.883, 11.235, 14.936], [-3.379, 10.903, 15.0], [-8.145, 15.734, 15.088], [-1.287, 7.853, 15.264], [-6.134, 12.84, 15.563], [1.187, 5.596, 15.557], [-6.32, 10.2, 16.336], [-1.48, 5.278, 16.246], [0.975, 2.974, 16.379], [-3.94, 7.859, 16.345], [-8.739, 12.609, 16.548], [-6.488, 7.638, 17.114], [-11.276, 12.49, 17.208], [-1.601, 2.894, 17.209], [-4.108, 5.276, 17.232], [-8.83, 10.089, 17.287], [-6.794, 12.052, 17.885], [-9.282, 14.493, 17.936], [0.399, 4.875, 17.814], [-2.0, 7.184, 17.634], [-4.505, 9.648, 17.862], [-4.326, 12.133, 18.575], [-6.776, 14.596, 18.599], [2.875, 4.939, 18.577], [0.473, 7.392, 18.561], [-2.014, 9.757, 18.509], [-8.133, 10.808, 19.531], [-10.503, 13.245, 19.516], [-0.909, 3.602, 19.472], [-3.294, 6.005, 19.41], [-5.698, 8.391, 19.476], [-5.632, 10.895, 20.274], [-7.98, 13.293, 20.257], [1.567, 3.727, 20.282], [-0.805, 6.093, 20.157], [-3.16, 8.424, 20.142], [-7.621, 8.872, 20.857], [-10.05, 11.348, 20.922], [-0.394, 1.686, 20.834], [-2.825, 4.107, 20.874], [-5.218, 6.467, 20.846], [-6.093, 12.81, 21.693], [-8.524, 15.242, 21.615], [1.091, 5.647, 21.638], [-1.278, 7.986, 21.609], [-3.69, 10.35, 21.582], [-6.384, 10.141, 22.607], [-8.773, 12.565, 22.572], [0.834, 2.998, 22.595], [-1.526, 5.304, 22.541], [-3.959, 7.718, 22.509], [-8.836, 10.045, 23.278], [-11.296, 12.597, 23.231], [-1.629, 2.804, 23.223], [-4.04, 5.285, 23.237], [-6.537, 7.644, 23.212]]}}, {"contact_face": "(001)", "contact_strains_percent": [4.8, 1.1], "area_angstrom2": 64.5, "formula": "Al20As32Ga16Pt32Si24", "electron_barrier_eV": 0.77, "hole_barrier_eV": 0.96, "interface_energy_J_per_m2": 0.58, "rough_electron_barriers_at_the_semiconductors_upper_and_lower_faces_from_the_field_in_its_middle_eV": [0.7, 0.85], "depth_of_the_deepest_atom_whose_bonding_differs_from_the_bulks_angstrom": 4.4, "k_mesh": [6, 2, 1], "largest_force_eV_per_angstrom": 0.038, "relaxation_settled": true, "thickest_mixed_layer_angstrom": 1.4, "contact_atoms": 56, "contact_atoms_over_3.6_angstrom_from_the_semiconductors": 30, "structure_from_the_learned_potential": {"lattice_angstrom": [[4.015, 4.015, 0.0], [-8.029, 8.029, 0.0], [3.12, -3.603, 37.628]], "species": ["Pt", "Pt", "Pt", "Si", "Si", "Si", "Si", "Si", "Si", "Pt", "Pt", "Pt", "Pt", "Pt", "Pt", "Al", "Al", "Al", "Al", "Pt", "As", "As", "As", "As", "Ga", "Ga", "Ga", "Ga", "As", "As", "As", "As", "Al", "Al", "Al", "Al", "As", "As", "As", "As", "Ga", "Ga", "Ga", "Ga", "As", "As", "As", "As", "Al", "Al", "Al", "Al", "As", "As", "As", "As", "Ga", "Ga", "Ga", "Ga", "As", "As", "As", "As", "Al", "Al", "Al", "Al", "As", "As", "As", "As", "Ga", "Ga", "Ga", "Ga", "As", "As", "As", "As", "Pt", "Al", "Al", "Al", "Al", "Pt", "Pt", "Pt", "Pt", "Pt", "Pt", "Si", "Si", "Si", "Si", "Si", "Si", "Pt", "Pt", "Pt", "Pt", "Pt", "Pt", "Si", "Si", "Si", "Si", "Si", "Si", "Pt", "Pt", "Pt", "Pt", "Pt", "Pt", "Si", "Si", "Si", "Si", "Si", "Si", "Pt", "Pt", "Pt"], "cartesian_positions_angstrom": [[2.968, 4.1, -14.208], [0.259, 6.734, -14.184], [-2.403, 9.471, -14.194], [0.209, 4.077, -13.513], [-5.014, 9.471, -13.428], [-2.408, 6.744, -13.432], [-5.12, 6.659, -12.483], [0.224, 1.264, -12.427], [-2.617, 3.938, -12.388], [-3.628, 10.848, -12.022], [1.598, 5.354, -12.004], [-1.095, 8.12, -11.984], [-0.518, 3.411, -11.283], [-3.084, 5.988, -11.256], [-5.726, 8.732, -11.235], [2.121, 3.174, -10.702], [-0.597, 5.988, -10.709], [-1.963, 9.577, -10.146], [-1.77, 1.762, -9.642], [-7.947, 7.967, -9.347], [-4.196, 9.452, -9.202], [0.431, 2.465, -8.902], [-3.978, 5.94, -8.73], [0.182, 6.076, -8.394], [-4.04, 7.894, -7.235], [-4.006, 4.109, -7.133], [-0.031, 4.062, -7.059], [-4.049, 11.974, -6.993], [-2.04, 8.044, -5.731], [-6.0, 8.024, -5.704], [1.984, 4.005, -5.644], [-2.028, 4.017, -5.661], [-2.007, 6.022, -4.256], [-2.007, 10.037, -4.256], [2.007, 2.007, -4.256], [2.007, 6.022, -4.256], [0.0, 6.022, -2.844], [-4.015, 6.022, -2.844], [-4.015, 10.037, -2.844], [0.0, 2.007, -2.844], [0.0, 8.029, -1.422], [-4.015, 8.029, -1.422], [0.0, 0.0, -1.422], [0.0, 4.015, -1.422], [-2.007, 8.029, 0.0], [-6.022, 8.029, 0.0], [2.007, 4.015, 0.0], [-2.007, 4.015, 0.0], [-2.007, 6.022, 1.411], [-2.007, 10.037, 1.411], [2.007, 2.007, 1.411], [2.007, 6.022, 1.411], [0.0, 6.022, 2.822], [-4.015, 6.022, 2.822], [-4.015, 10.037, 2.822], [0.0, 2.007, 2.822], [0.0, 8.029, 4.245], [-4.015, 8.029, 4.245], [0.0, 0.0, 4.245], [0.0, 4.015, 4.245], [-2.006, 8.016, 5.68], [-6.013, 8.036, 5.683], [2.006, 3.999, 5.682], [-2.014, 4.024, 5.668], [1.985, 6.028, 7.05], [-2.014, 10.033, 7.06], [-2.006, 6.013, 7.094], [-6.008, 10.03, 7.116], [-0.042, 1.993, 8.465], [-4.036, 5.99, 8.502], [0.008, 5.981, 8.518], [-3.966, 10.069, 8.559], [-4.086, 8.016, 9.874], [-3.941, 3.966, 9.917], [0.084, 3.956, 9.932], [-0.063, 0.071, 10.01], [-1.92, 3.98, 11.278], [1.981, 3.566, 11.504], [-6.222, 9.01, 11.523], [-1.544, 8.249, 11.812], [-4.029, 7.94, 12.252], [-2.273, 6.02, 12.566], [-2.094, 2.972, 13.541], [-4.81, 5.845, 13.541], [-7.388, 8.48, 13.635], [2.079, 4.348, 14.003], [-0.579, 7.151, 14.164], [-3.339, 9.903, 14.344], [-5.28, 7.868, 14.909], [-2.65, 5.206, 14.9], [-0.031, 2.512, 14.929], [-0.034, 5.021, 15.228], [-5.522, 10.375, 15.301], [-2.734, 7.753, 15.365], [2.667, 5.095, 16.278], [0.077, 7.838, 16.409], [-2.578, 10.596, 16.485], [-6.648, 9.17, 17.105], [-1.318, 3.901, 17.093], [-3.955, 6.527, 17.132], [-1.934, 8.525, 17.673], [-4.663, 11.194, 17.65], [0.758, 5.812, 17.616], [-4.645, 8.523, 18.331], [0.696, 3.179, 18.292], [-1.944, 5.861, 18.324], [-4.698, 5.77, 19.371], [-7.412, 8.431, 19.356], [-2.038, 3.088, 19.32], [-3.365, 9.796, 19.917], [1.997, 4.436, 19.915], [-0.637, 7.119, 19.899], [-5.373, 7.784, 20.636], [-0.029, 2.446, 20.61], [-2.662, 5.129, 20.63], [-2.684, 7.765, 21.187], [-5.402, 10.436, 21.19], [-0.013, 5.098, 21.19], [-2.64, 10.522, 22.231], [2.727, 5.16, 22.229], [0.065, 7.866, 22.214], [-3.93, 6.505, 22.899], [-6.694, 9.189, 22.854], [-1.271, 3.849, 22.886]]}, "structure_relaxed_in_r2scan": {"lattice_angstrom": [[4.015, 4.015, 0.0], [-8.029, 8.029, 0.0], [3.161, -3.662, 37.572]], "species": ["Pt", "Pt", "Pt", "Si", "Si", "Si", "Si", "Si", "Si", "Pt", "Pt", "Pt", "Pt", "Pt", "Pt", "Al", "Al", "Al", "Al", "Pt", "As", "As", "As", "As", "Ga", "Ga", "Ga", "Ga", "As", "As", "As", "As", "Al", "Al", "Al", "Al", "As", "As", "As", "As", "Ga", "Ga", "Ga", "Ga", "As", "As", "As", "As", "Al", "Al", "Al", "Al", "As", "As", "As", "As", "Ga", "Ga", "Ga", "Ga", "As", "As", "As", "As", "Al", "Al", "Al", "Al", "As", "As", "As", "As", "Ga", "Ga", "Ga", "Ga", "As", "As", "As", "As", "Pt", "Al", "Al", "Al", "Al", "Pt", "Pt", "Pt", "Pt", "Pt", "Pt", "Si", "Si", "Si", "Si", "Si", "Si", "Pt", "Pt", "Pt", "Pt", "Pt", "Pt", "Si", "Si", "Si", "Si", "Si", "Si", "Pt", "Pt", "Pt", "Pt", "Pt", "Pt", "Si", "Si", "Si", "Si", "Si", "Si", "Pt", "Pt", "Pt"], "cartesian_positions_angstrom": [[3.075, 4.061, -14.198], [0.361, 6.685, -14.182], [-2.323, 9.42, -14.212], [0.106, 4.218, -13.527], [-5.132, 9.601, -13.44], [-2.514, 6.886, -13.436], [-5.165, 6.706, -12.472], [0.213, 1.275, -12.405], [-2.652, 4.014, -12.403], [-3.589, 10.789, -12.001], [1.569, 5.357, -11.946], [-1.11, 8.1, -11.944], [-0.577, 3.45, -11.348], [-3.162, 6.045, -11.275], [-5.757, 8.826, -11.247], [2.169, 3.244, -10.72], [-0.658, 6.004, -10.665], [-1.918, 9.592, -10.108], [-1.744, 1.78, -9.617], [-7.873, 7.955, -9.329], [-4.159, 9.456, -9.156], [0.47, 2.479, -8.963], [-3.951, 5.975, -8.694], [0.197, 6.066, -8.372], [-4.032, 7.925, -7.204], [-4.012, 4.116, -7.125], [-0.027, 4.023, -7.084], [-4.066, 11.934, -6.978], [-2.032, 8.042, -5.706], [-6.007, 8.018, -5.687], [1.964, 4.002, -5.634], [-2.023, 4.015, -5.661], [-2.007, 6.022, -4.256], [-2.007, 10.037, -4.256], [2.007, 2.007, -4.256], [2.007, 6.022, -4.256], [0.0, 6.022, -2.844], [-4.015, 6.022, -2.844], [-4.015, 10.037, -2.844], [0.0, 2.007, -2.844], [0.0, 8.029, -1.422], [-4.015, 8.029, -1.422], [0.0, 0.0, -1.422], [0.0, 4.015, -1.422], [-2.007, 8.029, 0.0], [-6.022, 8.029, 0.0], [2.007, 4.015, 0.0], [-2.007, 4.015, 0.0], [-2.007, 6.022, 1.411], [-2.007, 10.037, 1.411], [2.007, 2.007, 1.411], [2.007, 6.022, 1.411], [0.0, 6.022, 2.822], [-4.015, 6.022, 2.822], [-4.015, 10.037, 2.822], [0.0, 2.007, 2.822], [0.0, 8.029, 4.245], [-4.015, 8.029, 4.245], [0.0, 0.0, 4.245], [0.0, 4.015, 4.245], [-2.008, 8.02, 5.673], [-6.014, 8.039, 5.675], [2.001, 4.013, 5.676], [-2.018, 4.037, 5.662], [1.963, 6.047, 7.058], [-2.008, 10.034, 7.063], [-2.015, 6.024, 7.109], [-6.024, 10.04, 7.114], [-0.06, 2.018, 8.452], [-4.046, 6.011, 8.517], [-0.008, 6.01, 8.531], [-3.973, 10.086, 8.534], [-4.14, 8.048, 9.887], [-3.988, 3.996, 9.959], [0.079, 3.977, 9.939], [-0.072, 0.08, 9.98], [-1.937, 3.995, 11.277], [1.99, 3.555, 11.488], [-6.231, 9.028, 11.45], [-1.568, 8.255, 11.862], [-4.051, 7.962, 12.268], [-2.305, 6.024, 12.564], [-2.08, 2.965, 13.539], [-4.809, 5.868, 13.56], [-7.367, 8.513, 13.614], [2.126, 4.332, 13.991], [-0.553, 7.056, 14.167], [-3.314, 9.827, 14.304], [-5.344, 7.895, 14.915], [-2.713, 5.199, 14.882], [-0.038, 2.524, 14.913], [-0.001, 4.98, 15.239], [-5.497, 10.374, 15.292], [-2.711, 7.712, 15.346], [2.779, 5.021, 16.279], [0.166, 7.722, 16.392], [-2.502, 10.48, 16.448], [-6.707, 9.26, 17.108], [-1.378, 3.972, 17.089], [-4.02, 6.636, 17.138], [-1.775, 8.405, 17.622], [-4.505, 11.083, 17.604], [0.89, 5.688, 17.582], [-4.69, 8.586, 18.336], [0.646, 3.219, 18.292], [-2.004, 5.91, 18.317], [-4.736, 5.803, 19.35], [-7.441, 8.467, 19.333], [-2.073, 3.119, 19.291], [-3.222, 9.684, 19.877], [2.124, 4.311, 19.879], [-0.518, 7.004, 19.849], [-5.463, 7.894, 20.609], [-0.117, 2.54, 20.58], [-2.745, 5.214, 20.607], [-2.617, 7.701, 21.148], [-5.325, 10.373, 21.158], [0.042, 5.027, 21.134], [-2.535, 10.435, 22.177], [2.799, 5.066, 22.163], [0.146, 7.769, 22.139], [-4.034, 6.648, 22.85], [-6.789, 9.321, 22.831], [-1.366, 3.974, 22.86]]}}, {"contact_face": "(001)", "contact_strains_percent": [-0.6, -4.0], "area_angstrom2": 96.7, "formula": "Al29As48Ga24Pt60Si49", "electron_barrier_eV": 1.06, "hole_barrier_eV": 0.68, "interface_energy_J_per_m2": 0.53, "rough_electron_barriers_at_the_semiconductors_upper_and_lower_faces_from_the_field_in_its_middle_eV": [1.0, 1.13], "k_mesh": [4, 4, 1], "largest_force_eV_per_angstrom": 0.079, "relaxation_settled": true, "thickest_mixed_layer_angstrom": 1.9, "contact_atoms": 109, "contact_atoms_over_3.6_angstrom_from_the_semiconductors": 74, "structure_from_the_learned_potential": {"lattice_angstrom": [[4.015, 8.029, 0.0], [-8.029, 8.029, 0.0], [1.975, 0.587, 41.023]], "species": ["Pt", "Pt", "Pt", "Pt", "Pt", "Si", "Si", "Si", "Si", "Si", "Si", "Si", "Si", "Si", "Si", "Pt", "Pt", "Pt", "Pt", "Pt", "Pt", "Pt", "Pt", "Pt", "Pt", "Al", "Al", "Al", "Al", "Al", "Al", "As", "As", "As", "As", "As", "As", "Ga", "Ga", "Ga", "Ga", "Ga", "Ga", "As", "As", "As", "As", "As", "As", "Al", "Al", "Al", "Al", "Al", "Al", "As", "As", "As", "As", "As", "As", "Ga", "Ga", "Ga", "Ga", "Ga", "Ga", "As", "As", "As", "As", "As", "As", "Al", "Al", "Al", "Al", "Al", "Al", "As", "As", "As", "As", "As", "As", "Ga", "Ga", "Ga", "Ga", "Ga", "Ga", "As", "As", "As", "As", "As", "As", "Al", "Al", "Al", "Al", "Al", "Al", "As", "As", "As", "As", "As", "As", "Ga", "Ga", "Ga", "Ga", "Ga", "Ga", "As", "As", "As", "As", "As", "As", "Al", "Al", "Pt", "Al", "Al", "Pt", "Pt", "Pt", "Pt", "Pt", "Pt", "Pt", "Pt", "Pt", "Si", "Al", "Si", "Si", "Si", "Si", "Si", "Si", "Si", "Si", "Pt", "Pt", "Pt", "Pt", "Pt", "Pt", "Pt", "Pt", "Pt", "Pt", "Si", "Si", "Si", "Si", "Si", "Si", "Si", "Si", "Si", "Si", "Pt", "Pt", "Pt", "Pt", "Pt", "Pt", "Pt", "Pt", "Pt", "Pt", "Si", "Si", "Si", "Si", "Si", "Si", "Si", "Si", "Si", "Si", "Pt", "Pt", "Pt", "Pt", "Pt", "Pt", "Pt", "Pt", "Pt", "Pt", "Si", "Si", "Si", "Si", "Si", "Si", "Si", "Si", "Si", "Si", "Pt", "Pt", "Pt", "Pt", "Pt"], "cartesian_positions_angstrom": [[-6.344, 11.149, -14.539], [-3.93, 6.323, -14.462], [-1.456, 1.477, -14.408], [-0.668, 7.947, -14.427], [-3.143, 12.692, -14.408], [-0.673, 3.834, -13.659], [-6.377, 7.09, -13.695], [0.182, 10.299, -13.633], [2.663, 5.482, -13.504], [-3.008, 8.578, -13.468], [-5.505, 9.669, -12.7], [0.256, 6.456, -12.461], [-2.446, 11.354, -12.344], [3.133, 8.588, -12.215], [-3.395, 5.677, -12.187], [-1.674, 13.575, -12.063], [0.805, 8.776, -11.894], [0.365, 2.556, -11.874], [-4.913, 11.827, -11.838], [-1.803, 7.383, -11.68], [-0.076, 11.407, -11.585], [-1.364, 4.622, -11.471], [-6.7, 8.048, -11.487], [2.498, 6.454, -11.329], [-3.546, 9.501, -11.276], [0.974, 4.698, -10.436], [-1.2, 9.457, -10.366], [-1.937, 2.416, -10.255], [-5.992, 9.942, -9.896], [-5.993, 6.294, -9.796], [-2.034, 6.123, -9.566], [-4.211, 14.166, -8.83], [-3.867, 9.993, -8.657], [-0.039, 2.06, -8.518], [0.192, 10.09, -8.491], [0.068, 5.924, -8.395], [-4.087, 6.065, -8.315], [-4.074, 12.121, -7.326], [-4.009, 16.035, -7.194], [0.154, 8.049, -7.076], [-3.98, 8.119, -7.027], [-0.099, 12.024, -7.005], [-0.054, 3.953, -6.961], [-2.138, 12.048, -5.696], [-6.035, 8.043, -5.683], [2.038, 4.005, -5.692], [2.104, 8.026, -5.637], [-2.081, 4.007, -5.611], [-1.921, 8.039, -5.681], [-2.007, 10.037, -4.256], [-6.022, 6.022, -4.256], [-6.022, 10.037, -4.256], [2.007, 6.022, -4.256], [2.007, 10.037, -4.256], [-2.007, 6.022, -4.256], [0.0, 10.037, -2.844], [-4.015, 6.022, -2.844], [-4.015, 10.037, -2.844], [-4.015, 14.051, -2.844], [0.0, 2.007, -2.844], [0.0, 6.022, -2.844], [0.0, 12.044, -1.422], [-4.015, 8.029, -1.422], [-4.015, 12.044, -1.422], [0.0, 0.0, -1.422], [0.0, 4.015, -1.422], [0.0, 8.029, -1.422], [-2.007, 12.044, 0.0], [-6.022, 8.029, 0.0], [2.007, 4.015, 0.0], [2.007, 8.029, 0.0], [-2.007, 4.015, 0.0], [-2.007, 8.029, 0.0], [-2.007, 10.037, 1.411], [-6.022, 6.022, 1.411], [-6.022, 10.037, 1.411], [2.007, 6.022, 1.411], [2.007, 10.037, 1.411], [-2.007, 6.022, 1.411], [0.0, 10.037, 2.822], [-4.015, 6.022, 2.822], [-4.015, 10.037, 2.822], [-4.015, 14.051, 2.822], [0.0, 2.007, 2.822], [0.0, 6.022, 2.822], [0.0, 12.044, 4.245], [-4.015, 8.029, 4.245], [-4.015, 12.044, 4.245], [0.0, 0.0, 4.245], [0.0, 4.015, 4.245], [0.0, 8.029, 4.245], [-1.996, 12.024, 5.68], [-6.023, 8.031, 5.655], [1.987, 4.021, 5.691], [2.007, 8.038, 5.652], [-2.004, 3.993, 5.692], [-1.997, 8.027, 5.66], [-6.009, 6.024, 7.054], [-1.962, 6.026, 7.07], [1.944, 6.059, 7.078], [-6.055, 10.019, 7.085], [-1.985, 10.013, 7.099], [2.02, 10.002, 7.112], [-4.05, 14.106, 8.407], [-3.973, 6.02, 8.429], [-4.03, 10.065, 8.456], [0.022, 9.834, 8.548], [-0.005, 1.998, 8.562], [-0.016, 6.076, 8.595], [-3.899, 3.917, 9.71], [-4.12, 12.129, 9.811], [-3.979, 8.051, 9.853], [3.932, 7.969, 9.96], [0.137, 4.052, 9.958], [-0.084, 7.956, 10.27], [-1.968, 12.144, 10.923], [-6.033, 8.219, 11.222], [-1.946, 3.915, 11.292], [-5.917, 12.212, 11.483], [-2.308, 7.928, 11.63], [2.032, 7.776, 11.661], [-5.195, 6.058, 12.121], [-1.35, 1.939, 12.628], [-2.856, 5.788, 12.708], [-5.619, 10.177, 12.868], [-2.142, 11.303, 13.128], [2.282, 5.93, 13.456], [-3.262, 9.19, 13.736], [0.362, 11.185, 13.773], [-6.13, 7.798, 13.828], [-0.8, 4.48, 13.912], [1.433, 8.644, 14.405], [0.417, 2.036, 14.44], [-4.254, 11.771, 14.517], [-1.389, 13.263, 14.547], [-3.76, 7.008, 14.5], [-0.97, 9.168, 14.743], [-3.627, 14.13, 14.743], [1.329, 4.286, 14.92], [-1.801, 2.788, 15.185], [2.018, 6.849, 15.762], [-1.275, 5.714, 15.824], [-3.57, 9.991, 15.955], [-6.67, 8.492, 16.008], [-0.324, 11.743, 16.003], [-0.229, 7.718, 16.747], [-3.544, 6.106, 16.757], [-5.944, 10.912, 16.809], [-1.065, 1.274, 16.912], [-2.748, 12.501, 16.923], [0.88, 5.285, 17.292], [-1.504, 10.1, 17.325], [-4.028, 14.871, 17.198], [-2.292, 3.702, 17.408], [-4.756, 8.518, 17.516], [0.064, 3.009, 18.13], [-2.36, 7.816, 18.018], [-4.806, 12.599, 18.124], [0.851, 9.415, 18.14], [-5.605, 6.23, 18.092], [0.136, 6.824, 19.047], [-2.286, 11.615, 19.099], [3.349, 8.357, 19.105], [-3.126, 5.245, 19.078], [-5.515, 10.048, 19.129], [-0.714, 4.515, 19.852], [-3.086, 9.327, 19.848], [2.48, 6.105, 19.84], [0.088, 10.932, 19.858], [-6.362, 7.703, 19.872], [-1.923, 6.907, 20.413], [-4.357, 11.716, 20.486], [1.28, 8.51, 20.488], [-5.162, 5.29, 20.472], [0.455, 2.083, 20.476], [1.323, 4.407, 21.212], [-1.06, 9.211, 21.21], [-3.499, 14.038, 21.205], [-1.879, 2.8, 21.205], [-4.268, 7.603, 21.181], [-1.175, 5.399, 22.183], [-3.559, 10.181, 22.173], [2.047, 6.977, 22.188], [-0.364, 11.797, 22.183], [-6.789, 8.586, 22.192], [-5.947, 10.9, 22.937], [-0.309, 7.691, 22.955], [-2.742, 12.491, 22.914], [-1.134, 1.265, 22.949], [-3.536, 6.076, 22.928], [0.903, 5.297, 23.542], [-1.505, 10.096, 23.54], [-3.938, 14.913, 23.534], [-2.336, 3.672, 23.529], [-4.702, 8.501, 23.508], [0.042, 2.965, 24.277], [-2.373, 7.787, 24.284], [-4.803, 12.657, 24.286], [0.832, 9.409, 24.341], [-5.574, 6.137, 24.278], [0.14, 6.767, 25.336], [-2.266, 11.627, 25.254], [3.369, 8.424, 25.29], [-3.068, 5.148, 25.325], [-5.497, 9.959, 25.275], [-0.699, 4.462, 25.944], [-3.092, 9.348, 26.065], [2.572, 6.162, 26.188], [0.048, 10.89, 26.134], [-6.346, 7.662, 25.907]]}, "structure_relaxed_in_r2scan": {"lattice_angstrom": [[4.015, 8.029, 0.0], [-8.029, 8.029, 0.0], [1.58, 0.332, 40.866]], "species": ["Pt", "Pt", "Pt", "Pt", "Pt", "Si", "Si", "Si", "Si", "Si", "Si", "Si", "Si", "Si", "Si", "Pt", "Pt", "Pt", "Pt", "Pt", "Pt", "Pt", "Pt", "Pt", "Pt", "Al", "Al", "Al", "Al", "Al", "Al", "As", "As", "As", "As", "As", "As", "Ga", "Ga", "Ga", "Ga", "Ga", "Ga", "As", "As", "As", "As", "As", "As", "Al", "Al", "Al", "Al", "Al", "Al", "As", "As", "As", "As", "As", "As", "Ga", "Ga", "Ga", "Ga", "Ga", "Ga", "As", "As", "As", "As", "As", "As", "Al", "Al", "Al", "Al", "Al", "Al", "As", "As", "As", "As", "As", "As", "Ga", "Ga", "Ga", "Ga", "Ga", "Ga", "As", "As", "As", "As", "As", "As", "Al", "Al", "Al", "Al", "Al", "Al", "As", "As", "As", "As", "As", "As", "Ga", "Ga", "Ga", "Ga", "Ga", "Ga", "As", "As", "As", "As", "As", "As", "Al", "Al", "Pt", "Al", "Al", "Pt", "Pt", "Pt", "Pt", "Pt", "Pt", "Pt", "Pt", "Pt", "Si", "Al", "Si", "Si", "Si", "Si", "Si", "Si", "Si", "Si", "Pt", "Pt", "Pt", "Pt", "Pt", "Pt", "Pt", "Pt", "Pt", "Pt", "Si", "Si", "Si", "Si", "Si", "Si", "Si", "Si", "Si", "Si", "Pt", "Pt", "Pt", "Pt", "Pt", "Pt", "Pt", "Pt", "Pt", "Pt", "Si", "Si", "Si", "Si", "Si", "Si", "Si", "Si", "Si", "Si", "Pt", "Pt", "Pt", "Pt", "Pt", "Pt", "Pt", "Pt", "Pt", "Pt", "Si", "Si", "Si", "Si", "Si", "Si", "Si", "Si", "Si", "Si", "Pt", "Pt", "Pt", "Pt", "Pt"], "cartesian_positions_angstrom": [[-5.928, 11.254, -14.467], [-3.449, 6.468, -14.344], [-1.044, 1.618, -14.319], [-0.239, 8.054, -14.361], [-2.71, 12.801, -14.352], [-0.256, 4.028, -13.531], [-5.922, 7.285, -13.671], [0.576, 10.495, -13.582], [3.066, 5.756, -13.535], [-2.618, 8.896, -13.467], [-5.125, 9.771, -12.677], [0.642, 6.562, -12.388], [-2.11, 11.554, -12.13], [3.513, 8.79, -12.09], [-3.02, 5.623, -12.133], [-1.3, 13.727, -12.002], [1.144, 8.892, -11.918], [0.815, 2.718, -11.82], [-4.484, 12.022, -12.074], [-1.561, 7.449, -11.828], [0.283, 11.503, -11.478], [-0.901, 4.76, -11.297], [-6.33, 8.158, -11.479], [2.891, 6.623, -11.332], [-3.206, 9.666, -11.217], [1.607, 4.735, -10.413], [-0.884, 9.419, -10.424], [-1.711, 2.445, -10.171], [-6.129, 9.694, -9.588], [-5.994, 6.446, -9.749], [-2.046, 6.352, -9.637], [-4.154, 14.097, -8.738], [-3.911, 10.03, -8.687], [-0.105, 2.005, -8.325], [0.306, 10.143, -8.477], [0.092, 5.807, -8.557], [-4.04, 6.091, -8.331], [-4.066, 12.078, -7.304], [-4.064, 15.964, -7.105], [0.119, 8.031, -7.166], [-3.972, 8.159, -7.05], [-0.077, 12.063, -7.002], [-0.064, 3.975, -6.941], [-2.123, 12.053, -5.696], [-6.028, 8.038, -5.678], [2.038, 4.006, -5.689], [2.022, 8.001, -5.636], [-2.079, 4.02, -5.601], [-1.92, 8.034, -5.707], [-2.007, 10.037, -4.256], [-6.022, 6.022, -4.256], [-6.022, 10.037, -4.256], [2.007, 6.022, -4.256], [2.007, 10.037, -4.256], [-2.007, 6.022, -4.256], [0.0, 10.037, -2.844], [-4.015, 6.022, -2.844], [-4.015, 10.037, -2.844], [-4.015, 14.051, -2.844], [0.0, 2.007, -2.844], [0.0, 6.022, -2.844], [0.0, 12.044, -1.422], [-4.015, 8.029, -1.422], [-4.015, 12.044, -1.422], [0.0, 0.0, -1.422], [0.0, 4.015, -1.422], [0.0, 8.029, -1.422], [-2.007, 12.044, 0.0], [-6.022, 8.029, 0.0], [2.007, 4.015, 0.0], [2.007, 8.029, 0.0], [-2.007, 4.015, 0.0], [-2.007, 8.029, 0.0], [-2.007, 10.037, 1.411], [-6.022, 6.022, 1.411], [-6.022, 10.037, 1.411], [2.007, 6.022, 1.411], [2.007, 10.037, 1.411], [-2.007, 6.022, 1.411], [0.0, 10.037, 2.822], [-4.015, 6.022, 2.822], [-4.015, 10.037, 2.822], [-4.015, 14.051, 2.822], [0.0, 2.007, 2.822], [0.0, 6.022, 2.822], [0.0, 12.044, 4.245], [-4.015, 8.029, 4.245], [-4.015, 12.044, 4.245], [0.0, 0.0, 4.245], [0.0, 4.015, 4.245], [0.0, 8.029, 4.245], [-1.998, 12.034, 5.664], [-6.032, 8.058, 5.659], [1.985, 4.033, 5.678], [2.004, 8.047, 5.655], [-1.999, 4.012, 5.681], [-1.998, 8.04, 5.659], [-6.027, 6.034, 7.029], [-1.951, 6.042, 7.071], [1.943, 6.058, 7.082], [-6.086, 10.056, 7.098], [-1.99, 10.033, 7.094], [2.037, 10.029, 7.104], [-4.046, 14.112, 8.392], [-3.987, 6.041, 8.388], [-4.046, 10.098, 8.433], [0.04, 9.893, 8.521], [-0.029, 2.036, 8.612], [-0.014, 6.074, 8.615], [-3.958, 3.97, 9.695], [-4.146, 12.149, 9.814], [-3.98, 8.066, 9.782], [3.976, 7.969, 9.954], [0.07, 4.078, 10.071], [0.092, 8.009, 10.207], [-2.0, 12.185, 10.916], [-5.978, 8.173, 11.216], [-2.156, 4.098, 11.428], [-5.922, 12.173, 11.506], [-2.161, 8.061, 11.39], [2.151, 7.831, 11.625], [-5.085, 6.022, 12.156], [-1.406, 1.986, 12.667], [-2.625, 6.111, 12.809], [-5.636, 10.099, 12.839], [-2.052, 11.11, 13.04], [2.368, 5.848, 13.475], [-3.0, 8.875, 13.639], [0.431, 11.131, 13.763], [-6.24, 7.686, 13.83], [-0.695, 4.501, 13.977], [1.59, 8.672, 14.562], [0.424, 1.988, 14.418], [-4.128, 11.576, 14.493], [-1.402, 13.125, 14.494], [-4.063, 7.045, 14.66], [-0.804, 9.127, 14.727], [-3.631, 13.978, 14.808], [1.433, 4.204, 14.917], [-1.723, 2.869, 15.249], [2.05, 6.735, 15.757], [-1.565, 6.264, 15.21], [-3.454, 9.804, 15.85], [-6.711, 8.428, 16.011], [-0.297, 11.66, 16.006], [-0.189, 7.619, 16.692], [-3.508, 6.018, 16.758], [-5.865, 10.809, 16.76], [-0.959, 1.24, 16.901], [-2.691, 12.429, 16.886], [1.054, 5.203, 17.383], [-1.513, 9.989, 17.33], [-3.994, 14.796, 17.294], [-2.362, 3.543, 17.477], [-4.716, 8.414, 17.435], [0.142, 2.96, 18.07], [-2.269, 7.665, 17.995], [-4.738, 12.482, 18.094], [0.913, 9.288, 18.094], [-5.552, 6.093, 18.075], [0.184, 6.751, 18.991], [-2.258, 11.534, 19.08], [3.377, 8.319, 19.094], [-3.087, 5.153, 19.064], [-5.478, 9.94, 19.083], [-0.669, 4.385, 19.785], [-3.072, 9.176, 19.76], [2.54, 5.997, 19.814], [0.08, 10.783, 19.815], [-6.327, 7.566, 19.782], [-1.851, 6.79, 20.42], [-4.293, 11.583, 20.47], [1.342, 8.404, 20.476], [-5.087, 5.18, 20.491], [0.532, 1.964, 20.484], [1.356, 4.333, 21.154], [-1.057, 9.124, 21.149], [-3.464, 13.947, 21.149], [-1.858, 2.722, 21.139], [-4.25, 7.52, 21.121], [-1.083, 5.279, 22.141], [-3.478, 10.064, 22.121], [2.115, 6.863, 22.138], [-0.272, 11.679, 22.157], [-6.719, 8.459, 22.155], [-5.915, 10.825, 22.826], [-0.252, 7.605, 22.823], [-2.69, 12.419, 22.818], [-1.085, 1.21, 22.848], [-3.489, 6.01, 22.838], [0.97, 5.227, 23.528], [-1.439, 10.022, 23.489], [-3.913, 14.835, 23.493], [-2.247, 3.636, 23.515], [-4.647, 8.439, 23.462], [0.11, 2.854, 24.219], [-2.274, 7.646, 24.192], [-4.726, 12.501, 24.192], [0.915, 9.267, 24.227], [-5.501, 6.003, 24.2], [0.167, 6.708, 25.249], [-2.255, 11.527, 25.186], [3.402, 8.329, 25.239], [-3.04, 5.079, 25.301], [-5.491, 9.892, 25.194], [-0.628, 4.381, 25.876], [-3.012, 9.217, 25.834], [2.585, 6.006, 25.986], [0.16, 10.779, 25.904], [-6.273, 7.572, 25.752]]}}], "notes_on_the_results": {"notes": ["the chemical potentials given are in the middle of the range that the two crystals allow; the search could add or remove atoms at those, as if from a reservoir, and the interface energy includes what that gained; had the two crystals been their only source, with pure elements left over, the same cells would give about 1.9 J/m², or less if those elements reacted in turn", "in 1 of its 4 cells the two crystals have mixed, so the interface isn't abrupt: the barrier there is that of the mixed layer found, and not of the contact's own crystal and face, and the interface energy includes the heat of that reaction, as far as this thin cell and short search let it go"]}, "run_times": ["structure search with the learned potential PET-MAD, 5 runs (124 to 210 atoms): 685 to 1,338 s each on 16 vCPUs (AMD EPYC).", "r²SCAN relaxation in our DFT code, 4 runs (124 to 210 atoms): 156 to 1,345 s each on 16 vCPUs (AMD EPYC, Intel Xeon).", "r²SCAN single point in our DFT code (137 atoms): 801 s on 16 vCPUs (Intel Xeon).", "r²SCAN single point in our DFT code, 2 runs (194 to 210 atoms): 253 to 517 s each on 60 vCPUs (Intel Xeon).", "r²SCAN single point in our DFT code (124 atoms): 129 s on 16 vCPUs (AMD EPYC)."]}